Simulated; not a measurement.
{"formula": "Y2Ge2O7", "space_group": "P4_32_12", "property": "pair of antisites", "of": {"defect": "Ge and Y on each other's sites", "ends_as": "another defect, in which an exchanged atom lies far from the site that it was given", "charge": 0}, "method": {"name": "r²SCAN supercell, relaxed in a fixed cell", "program": "dft", "known_error": "It wasn't checked against measurement; in seven tests a larger cell changed it by up to 0.34 eV, and may change it by more where the two atoms aren't neighbours or leave their sites."}, "notes": ["Two nearby atoms of unlike elements, from among Ge and Y, were exchanged in a supercell of 88 atoms that repeats every 9.6 Å, and all atoms were relaxed in the fixed cell.", "Only the neutral defect was calculated, though in a crystal with a gap a charged one may cost less.", "The remaining notes are on the crystal's structure and ground state.", "A real form can lie above another if it is made at high pressure or temperature. DFT can also misrank two forms, as r²SCAN puts rutile above anatase, and hcp Co above bcc.", "The gap in r²SCAN is typically 20 to 30% too narrow, by our tests."], "caution": "Some of these results are doubtful; see the notes after them.", "structure": {"cell": {"a": 6.814, "c": 12.411}, "sites": [["Y", "8b", 0.1243, 0.3527, 0.385], ["Ge", "8b", 0.0993, 0.1527, 0.8696], ["O", "4a", 0.196, 0.196, 0], ["O", "8b", 0.0313, 0.077, 0.6264], ["O", "8b", 0.0627, 0.6619, 0.3214], ["O", "8b", 0.143, 0.3151, 0.205]], "relaxed_in": "r²SCAN", "starting_structure": "a measured one from the Crystallography Open Database"}, "values": {"energy_to_exchange_two_nearby_atoms_eV": 3.87}, "ground_state": {"method": "r²SCAN", "program": "dft", "energy_above_hull_meV_per_atom": 8, "magnetic_order": "none"}, "notes_on_the_results": {"notes": ["The cheapest pair is Ge–Y (3.70 Å), whose exchange takes 3.87 eV.", "The exchanged Ge ends 1.4 Å from the site that it was given, so the energy is that of what the swap turns into, and not of a plain pair of antisites. The distances that shorten by 0.4 Å or more, to under 3.6 Å, are 1 Ge–O from 2.29 to 1.77 Å, 1 Ge–O from 3.38 to 1.81 Å, 1 Ge–O from 3.10 to 1.88 Å, 1 Ge–Y from 3.61 to 3.17 Å, 1 O–Y from 3.38 to 2.96 Å, 1 Ge–Ge from 3.84 to 3.05 Å and 15 more, which may include new bonds. Besides, 2 Ge and 1 O move by 0.7 to 1.4 Å.", "The crystal's gap in r²SCAN is 4.69 eV, and the swap leaves 8.0 electrons in it, about 0.5 eV above the valence band. Further filled levels lie up to about 0.1 eV above the valence band.", "A learned potential (PET-OMat) gave DFT its first guesses. It also pushed the atoms around this pair to look for other minima, and the lowest that it reached in that way led DFT to the form that counts. Also relaxed: Ge–Y (3.58 Å), 0.01 eV higher; Ge–Y (3.69 Å), 0.19 eV higher; Ge–Y (3.61 Å), 0.20 eV higher; Ge–Y (3.24 Å), 0.40 eV higher; Ge–Y (3.70 Å) from its first guess, 0.69 eV higher.", "The remaining notes are on the crystal's structure and ground state.", "The crystal lies 8 meV per atom above another structure of this formula, one from the Materials Project in space group Fd-3m."]}, "run_times": {"this_property": ["The learned potential PET-OMat, relaxations of a supercell with an antisite pair (88 atoms, 5 defect positions): 2.4 min on 16 vCPUs (AMD EPYC).", "r²SCAN relaxation in a fixed cell, 7 runs (88 atoms, 4 k-points): from 26 s (6 steps) to 57 s (7 steps) on 16 vCPUs (AMD EPYC), summing to 3.9 min.", "r²SCAN single point, 15 runs: from 21 s (44 atoms, 54 k-points) to 1.7 min (88 atoms, 3×3×3 k-mesh) on 16 vCPUs (AMD EPYC), summing to 10 min.", "r²SCAN single point (44 atoms, 8 k-points): 19 s on 4 vCPUs (AMD EPYC).", "Together these used 4.4 vCPU-hours.", "Its runs, timed or not, include those on the perfect crystal."]}}